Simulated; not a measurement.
{"formula": "Ti2AlSb3", "space_group": "P-4m2", "property": "Bader charges", "method": {"name": "r²SCAN, with Bader's analysis of the density", "program": "our DFT code", "known_error": "In our tests on over 100 crystals, our DFT code's and VASP's mean charges of an element differed by 0.01 e in the median, and by about 0.3 e at most, in perchlorates, where our DFT code's match a calculation with all the electrons."}, "notes": ["Sites are numbered by element in the order of the structure's list, and are given only where an element's atoms differ by 0.05 e or more.", "A Bader charge is not an oxidation state: in a salt it's usually smaller, and in an alloy it also counts how the atoms share the space.", "Our own script averages the atoms' charges, and gives any maximum of the density on a bond between two like atoms of a non-metal or metalloid to those atoms.", "Electrons between the atoms, as in an electride, count as an atom's unless the density has a maximum there.", "The values leave out spin–orbit coupling."], "structure": {"cell": {"a": 3.825, "c": 8.348}, "sites": [["Ti", "2g", 0, 0.5, 0.2601], ["Al", "1a", 0, 0, 0], ["Sb", "1b", 0.5, 0.5, 0], ["Sb", "2g", 0, 0.5, 0.6183]], "relaxed_in": "r²SCAN", "starting_structure": "a calculated one, made by putting other elements into a structure from the Materials Project or the Crystallography Open Database and relaxing it with the learned potential PET-OMat"}, "values": {"mean_charges_e": {"Ti": 1.22, "Al": 0.82, "Sb": -1.08}, "charges_of_unlike_sites_e": {"Sb1": -1.66, "Sb2": -0.79}, "mean_basin_volumes_Å3": {"Ti": 11.8, "Al": 12.9, "Sb": 28.5}}, "ground_state": {"method": "r²SCAN", "program": "our DFT code", "energy_above_hull_meV_per_atom": 57, "magnetic_order": "none"}, "run_times": {"this_property": ["Our DFT code, r²SCAN single point with Bader charges (6 atoms, 726 k-points): 14 s on 4 vCPUs (AMD EPYC)."]}}